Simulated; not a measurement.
{"formula": "Y4Mg3Au", "space_group": "P4/mmm", "property": "relaxed structure and formation energy", "method": {"name": "r²SCAN", "program": "dft", "known_error": "On alloys and other crystals with few anions or none in our tests, it missed measured formation enthalpies by 0.05 eV per atom and volumes by 1.5% on average. Its competing phases and elements may have used any of our builds. Put on one zero, their energies agreed within 0.13 meV per atom in nine of ten, but about one magnetic run in fifty ended in another state."}, "notes": ["A learned potential took the relaxation's first steps, and DFT finished it. No distortion of lower symmetry was looked for, except any that an order of spins or orbitals brings, so the crystal may be unstable against one.", "The values with spin–orbit coupling rest on a further run, with no atom moved and the spins started along c. All the others leave it out.", "The hull is built from a list of measured and predicted phases of these elements, in the same method. Most of those were relaxed by a learned potential and then loosely by DFT, which in a few left the potential's cell as it was.", "In our tests the cohesive energies of 22 transition metals missed by 0.4 eV per atom on average, and a compound carries its elements' errors in proportion.", "The states at the Fermi level are averaged over about 0.1 eV.", "A label such as Y1 counts that element's sites, in the structure's order.", "The formation energy is relative to hcp Y (ferromagnetic in r²SCAN, unlike the real metal; the moments lower that metal by about 40 meV per Y atom), hcp Mg and fcc Au.", "Our list of phases has no other structure of this formula, so none was compared."], "caution": "Some of these results are doubtful; see the notes after them.", "values": {"formation_energy_eV_per_atom": -0.315, "energy_above_hull_meV_per_atom": 27, "cohesive_energy_eV_per_atom": 3.44, "band_gap_eV": 0.0, "states_at_fermi_level_per_eV_per_atom": 0.73, "unenhanced_sommerfeld_coefficient_mJ_per_K2_per_mol_of_atoms": 1.71, "density_g_per_cm3": 4.93, "volume_Å3_per_atom": 26.35, "magnetic_order": "ferromagnetic", "kind_of_order_is_decided_in_this_method": false, "net_moment_μB_per_formula_unit": 0.66, "formation_energy_with_spin_orbit_eV_per_atom": -0.323, "band_gap_with_spin_orbit_eV": 0.0, "states_at_fermi_level_with_spin_orbit_per_eV_per_atom": 0.71, "dimensions_of_bonding": 3, "is_polar": false, "nearest_neighbours_Å": {"Y–Au": 3.12, "Y–Mg": 3.26}, "neighbours": {"Y1": "8 Mg (4 at 3.26 and 4 at 3.30 Å) and 4 Y at 3.71 Å", "Y2": "4 Au at 3.12 Å, 4 Mg at 3.32 Å and 5 Y (1 at 3.38 and 4 at 3.71 Å)", "Mg1": "8 Y at 3.30 Å and 4 Mg at 3.71 Å", "Mg2": "8 Y (4 at 3.26 and 4 at 3.32 Å), 4 Mg at 3.71 Å and 1 Au at 3.72 Å", "Au": "8 Y at 3.12 Å [cube]"}, "shortest_distances_of_other_pairs_Å": {"Au–Au": 3.71}, "lowest_mixture_of_other_formulas": [{"formula": "YMg", "space_group": "Pm-3m", "share_of_atoms": 0.625, "formation_energy_eV_per_atom": -0.112, "structure_is_from": "the Materials Project"}, {"formula": "Y2Au", "space_group": "Pnma", "share_of_atoms": 0.188, "formation_energy_eV_per_atom": -0.709, "structure_is_from": "the Materials Project"}, {"formula": "YMgAu", "space_group": "P-62m", "share_of_atoms": 0.188, "formation_energy_eV_per_atom": -0.738, "structure_is_from": "the Materials Project"}], "energy_above_that_mixture_meV_per_atom": 27}, "structure": {"cell": {"a": 3.713, "c": 15.29}, "sites": [["Y", "2g", 0, 0, 0.1307], ["Y", "2g", 0, 0, 0.3894], ["Mg", "1c", 0.5, 0.5, 0], ["Mg", "2h", 0.5, 0.5, 0.2566], ["Au", "1d", 0.5, 0.5, 0.5]], "relaxed_in": "r²SCAN", "before_relaxation": {"source": "a calculated one from the Alexandria database", "space_group": "P4/mmm", "cell": {"a": 3.738, "c": 15.022}, "sites": [["Y", "2g", 0, 0, 0.1296], ["Y", "2g", 0, 0, 0.3862], ["Mg", "1c", 0.5, 0.5, 0], ["Mg", "2h", 0.5, 0.5, 0.2544], ["Au", "1d", 0.5, 0.5, 0.5]]}}, "notes_on_the_results": {"notes": ["The relaxed crystal is itself among the listed phases, one from Alexandria.", "The magnetic order is undecided, since a rougher run with opposed spins, which are slight within the atomic spheres, ended near or below parallel spins and wasn't followed up. DFT often gives a metal weak moments that the real one lacks, so this one's may not be real."]}, "run_times": {"relaxation_and_ground_state": ["The learned potential PET-MAD, first guess at the structure, which DFT may not use (8 atoms): 16 s on 4 vCPUs (AMD EPYC).", "r²SCAN single point, 13 runs: from 5 s (8 atoms, 196 k-points, light settings) to 47 s (16 atoms, 100 k-points, spin-polarised, light settings) on 4 vCPUs (AMD EPYC), summing to 4.3 min.", "r²SCAN single point (16 atoms, 128 k-points, spin-polarised, light settings): 27 s on 16 vCPUs (AMD EPYC).", "r²SCAN relaxation, 2 runs (8 atoms, 5 steps): 12 s (400 k-points) and 13 s (196 k-points, spin-polarised) on 16 vCPUs (AMD EPYC).", "r²SCAN relaxation (8 atoms, 196 k-points, 5 steps): 21 s on 4 vCPUs (AMD EPYC).", "r²SCAN single point with band energies (8 atoms, 400 k-points, bands at 123 k-points, spin-polarised): 19 s on 16 vCPUs (AMD EPYC).", "r²SCAN single point with density of states (8 atoms, 98 k-points, 784-point k-mesh for the density of states, spin-polarised): 11 s on 16 vCPUs (AMD EPYC).", "r²SCAN+SOC single point with density of states (8 atoms, 98 k-points, 784-point k-mesh for the density of states): 23 s on 16 vCPUs (AMD EPYC).", "Together these used 48 vCPU-minutes."]}}